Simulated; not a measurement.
{"material": "amorphous Hf₆₁Zr₃₀Sc₉ oxynitride with 18% N", "family": "amorphous high-κ oxides", "design": {"base": "Hf", "second": "Zr", "second_percent": 30, "third": "Sc", "third_percent": 9, "fourth": null, "fourth_percent": 0, "nitrogen": 18}, "nominal_atomic_percent": {"Hf": 21.84, "N": 11.56, "O": 52.65, "Sc": 3.22, "Zr": 10.74}, "method": "One cell of this glass, which learned potentials quenched from the melt and DFT then relaxed. One cell's values scatter about the glass's. Springs kept the hot anions from pairing. So fast a quench leaves more disorder than a real glass has, and the composition may really crystallise or unmix. VASP then calculated the cells in r²SCAN+rVV10 at one k-point, without spin. A cell counts as relaxed if no force is over 0.15 eV/Å. A learned potential proposes how the ions follow a strain or a field, and directions in which it slides are pinned. That can leave one cell's modulus a fifth too high. The moduli are Voigt's averages, an upper bound. Neighbours are counted within 1.32 times the cation's usual distance to its three nearest anions, and their means are over the cations. The mean bond length averages each kind of bond's median. The formation energy is from the elements' crystals and molecules, whose runs had their own cutoff and k-meshes, with no correction. The electrons' responses are plain r²SCAN's. The spectrum is of independent electrons on a finer mesh, with the empty bands raised by HSE06's shift. Tauc's line is fitted where α is 30,000 to 200,000 per cm, and no gap is given where it ends well below the cells' lowest transitions. The index is at 633 nm, from ε∞ in a finite field, with that spectrum's dispersion.", "check_against_measurements": {"summary": "Against measurements on dense films and bulk glasses of oxides and oxynitrides, this method's mean error, and its root-mean-square error in a change, were: density 1% low and 5% (45 cases); Young's modulus 18% low and 21% (29 cases); index 1% high and 3% (34 cases); dielectric constant κ 3% low and 37% (76 cases); Tauc gap 13% low and 23% (31 cases, and 1 with no value). Over amorphous materials of all sorts, they were 1% high and 2% for 50 bond lengths, and 1% high and 13% for 53 coordination numbers. No formation energy or thermal conductivity was compared.", "properties": {"density": {"bar": "met", "least_change_taken_as_resolved": "12%"}, "Young's modulus": {"bar": "missed, with an error in a change of 21% (23% among films), against a bar of 11% and 64% for predicting no change", "least_change_taken_as_resolved": "26%"}, "refractive index": {"bar": "missed, with an error in a change of 4.1% among films, against a bar of 3.5% and 19% for predicting no change", "least_change_taken_as_resolved": "7%"}, "dielectric constant κ": {"bar": "missed, with an error in a change of 37% (45% among films), against a bar of 15% and 90% for predicting no change", "least_change_taken_as_resolved": "57%"}, "Tauc gap": {"bar": "missed, with an error in a change of 23%, against a bar of 9% and 39% for predicting no change", "least_change_taken_as_resolved": "26%"}, "mean bond length": {"bar": "missed, with an error in a change of 2.7% among films, against a bar of 2% and 22% for predicting no change", "least_change_taken_as_resolved": "4%"}, "mean coordination number": {"bar": "missed, with an error in a change of 13% (15% among films), against a bar of 10% and 69% for predicting no change", "least_change_taken_as_resolved": "17%"}}}, "known_limit": "In the comparison with measurements, five of nine films with much La or Zr had a calculated κ of 1.6 to 1.8 times the measured one, though two of LaLuO₃ had a third too little. So a rise in κ that comes from adding either may not be real.", "atoms_in_the_cell": {"Hf": 21, "N": 11, "O": 52, "Sc": 3, "Zr": 11}, "density_g_per_cm3": 7.897, "youngs_modulus_gpa": 158.212, "mean_coordination": 6.314, "mean_bond_length_angstrom": 2.133, "formation_energy_ev_per_atom": -3.342, "static_dielectric_constant": 22.545, "refractive_index": 2.261, "tauc_gap_ev": 3.616, "bulk_modulus_gpa": 142.644, "shear_modulus_gpa": 60.15, "electronic_dielectric_constant": 4.886, "hse06_gap_between_levels_at_gamma_ev": 3.805, "failures": [], "structure_from_the_learned_potential": {"cubic_cell_side_angstrom": 10.778, "positions_angstrom": {"Hf": [[7.36, 8.294, 0.239], [9.354, 6.48, 5.921], [7.466, 5.705, 8.428], [1.149, 6.331, 4.073], [2.923, 3.556, 8.127], [10.488, 3.641, 3.594], [3.533, 8.627, 4.29], [3.422, 0.494, 5.963], [0.976, 0.357, 3.212], [3.907, 4.019, 4.376], [1.518, 0.473, 8.617], [6.346, 6.977, 3.857], [4.408, 6.667, 9.759], [9.802, 3.827, 8.279], [6.473, 0.414, 0.453], [5.97, 1.756, 8.273], [3.273, 1.048, 0.679], [5.785, 3.944, 1.665], [3.104, 5.707, 1.701], [0.761, 3.062, 0.261], [9.087, 0.494, 8.666]], "N": [[4.802, 10.345, 4.594], [8.229, 6.753, 10.032], [2.104, 10.137, 4.643], [5.407, 8.538, 10.458], [2.619, 10.145, 10.173], [7.506, 1.34, 9.642], [5.168, 0.097, 7.241], [2.5, 9.985, 7.381], [2.21, 4.668, 3.421], [2.869, 7.255, 0.232], [4.84, 0.054, 1.718]], "O": [[10.531, 5.491, 2.61], [4.891, 8.093, 2.785], [10.254, 7.615, 4.245], [10.727, 5.075, 5.237], [2.406, 7.423, 2.847], [2.269, 9.998, 1.869], [4.249, 2.691, 1.6], [7.514, 8.6, 4.373], [2.402, 1.868, 7.183], [7.944, 7.318, 7.243], [4.905, 0.71, 9.9], [9.94, 7.909, 1.328], [8.32, 9.41, 9.445], [0.346, 1.915, 4.381], [4.257, 7.88, 8.038], [7.546, 7.23, 2.069], [7.237, 0.638, 4.475], [10.068, 5.892, 8.081], [7.735, 9.897, 1.438], [1.01, 3.966, 8.72], [7.698, 4.525, 1.252], [10.031, 2.926, 1.715], [1.593, 1.731, 1.672], [4.839, 5.38, 2.871], [6.889, 2.057, 1.471], [8.033, 3.955, 9.279], [10.723, 0.144, 7.241], [6.453, 2.696, 6.556], [2.958, 5.699, 8.546], [4.692, 3.132, 8.799], [4.835, 5.252, 0.368], [5.914, 3.265, 3.686], [8.757, 3.003, 4.446], [1.996, 4.64, 0.423], [10.093, 2.211, 9.752], [5.454, 5.369, 5.284], [0.42, 7.734, 9.788], [10.715, 10.422, 9.776], [2.252, 2.069, 9.879], [10.482, 10.219, 1.963], [10.414, 8.053, 6.824], [10.039, 10.318, 4.476], [3.768, 2.013, 4.489], [2.553, 7.177, 5.48], [7.924, 5.859, 4.494], [5.173, 7.884, 5.44], [3.311, 4.426, 6.282], [9.364, 2.216, 7.188], [5.545, 5.718, 8.196], [10.268, 4.789, 10.584], [8.066, 10.741, 6.879], [8.356, 4.737, 6.791]], "Sc": [[8.447, 2.859, 0.224], [1.198, 5.874, 9.646], [0.743, 9.506, 6.095]], "Zr": [[0.791, 9.234, 0.414], [7.137, 3.977, 5.28], [6.464, 9.896, 5.714], [3.9, 8.858, 1.181], [9.127, 1.133, 5.445], [9.14, 8.907, 2.978], [4.168, 6.361, 6.666], [4.158, 9.754, 8.737], [9.527, 7.929, 8.666], [5.418, 1.146, 3.403], [9.2, 5.921, 1.128]]}}, "structure_relaxed_by_dft": {"cubic_cell_side_angstrom": 10.729, "positions_angstrom": {"Hf": [[7.239, 8.197, 0.316], [9.341, 6.496, 5.946], [7.414, 5.707, 8.411], [1.148, 6.34, 4.074], [2.893, 3.535, 8.103], [10.559, 3.641, 3.594], [3.546, 8.588, 4.276], [3.427, 0.514, 5.899], [0.999, 0.363, 3.154], [3.909, 3.985, 4.353], [1.455, 0.493, 8.519], [6.343, 6.918, 3.866], [4.328, 6.656, 9.705], [9.718, 3.839, 8.252], [6.488, 0.35, 0.39], [5.914, 1.789, 8.245], [3.294, 1.055, 0.641], [5.769, 3.93, 1.643], [3.072, 5.647, 1.686], [0.763, 3.018, 0.235], [9.004, 0.506, 8.599]], "N": [[4.832, 10.285, 4.556], [8.185, 6.743, 10.019], [2.134, 10.094, 4.584], [5.321, 8.485, 10.391], [2.529, 10.127, 10.103], [7.465, 1.392, 9.589], [5.14, 0.109, 7.204], [2.458, 9.962, 7.309], [2.17, 4.61, 3.409], [2.781, 7.233, 0.23], [4.837, 0.043, 1.674]], "O": [[10.514, 5.489, 2.605], [4.917, 8.038, 2.766], [10.262, 7.616, 4.299], [10.714, 5.081, 5.257], [2.442, 7.383, 2.836], [2.277, 9.941, 1.858], [4.227, 2.711, 1.525], [7.518, 8.532, 4.382], [2.406, 1.869, 7.111], [7.901, 7.338, 7.263], [4.884, 0.702, 9.84], [9.882, 7.87, 1.403], [8.11, 9.43, 9.557], [0.417, 1.894, 4.383], [4.141, 7.854, 7.987], [7.495, 7.106, 2.08], [7.283, 0.634, 4.48], [10.018, 5.9, 8.067], [7.659, 9.808, 1.546], [0.976, 3.912, 8.66], [7.686, 4.482, 1.264], [10.025, 2.899, 1.735], [1.628, 1.739, 1.655], [4.792, 5.324, 2.863], [6.862, 1.997, 1.452], [7.966, 3.954, 9.263], [10.667, 0.268, 7.051], [6.324, 2.744, 6.52], [2.905, 5.663, 8.477], [4.662, 3.164, 8.825], [4.81, 5.282, 0.377], [5.933, 3.246, 3.644], [8.812, 3.004, 4.465], [1.969, 4.61, 0.378], [10.081, 2.099, 9.692], [5.453, 5.344, 5.245], [0.312, 7.594, 9.855], [10.591, 10.121, 9.487], [2.256, 2.059, 9.785], [10.454, 10.212, 1.852], [10.348, 8.084, 6.882], [10.05, 10.273, 4.384], [3.799, 1.986, 4.419], [2.535, 7.171, 5.471], [7.93, 5.828, 4.512], [5.167, 7.845, 5.44], [3.32, 4.382, 6.252], [9.192, 2.231, 7.184], [5.498, 5.735, 8.166], [10.164, 4.674, 10.508], [8.062, 10.627, 6.867], [8.322, 4.746, 6.792]], "Sc": [[8.432, 2.841, 0.256], [1.15, 5.825, 9.559], [0.733, 9.458, 6.011]], "Zr": [[0.805, 9.146, 0.381], [7.152, 3.95, 5.243], [6.469, 9.821, 5.715], [3.87, 8.8, 1.22], [9.18, 1.141, 5.435], [9.094, 8.937, 2.96], [4.141, 6.32, 6.633], [4.103, 9.719, 8.673], [9.431, 8.011, 8.699], [5.484, 1.111, 3.362], [9.172, 5.889, 1.134]]}}, "run_times": ["melt and quench on the learned potential PET-MAD-S 1.6 (with VASP's single points, to correct its pressure), 6 runs (95 to 100 atoms): 3,369 to 8,551 s each on 4 vCPUs (AMD EPYC, Intel Xeon).", "r²SCAN+rVV10 relaxation in VASP, 6 runs (95 to 100 atoms): 381 to 1,180 s each on 16 vCPUs (AMD EPYC).", "r²SCAN response to a field in VASP, 4 runs (98 to 100 atoms): 956 to 2,885 s each on 16 vCPUs (AMD EPYC, Intel Xeon).", "r²SCAN+rVV10 force constants in VASP, 4 runs (98 to 100 atoms): 697 to 1,283 s each on 16 vCPUs (AMD EPYC).", "r²SCAN+rVV10 elastic constants in VASP, 6 runs (95 to 100 atoms): 963 to 1,458 s each on 16 vCPUs (AMD EPYC, Intel Xeon).", "HSE06 levels in VASP, 4 runs (98 to 100 atoms): 152 to 361 s each on 16 vCPUs (AMD EPYC, Intel Xeon).", "r²SCAN optical spectrum in VASP, 4 runs (98 to 100 atoms): 570 to 1,070 s each on 16 vCPUs (AMD EPYC, Intel Xeon)."]}